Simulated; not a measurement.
{"formula": "TaFe2Ni9", "space_group": "P4/mmm", "property": "magnetic moments under pressure", "method": {"name": "r²SCAN, from cells of slightly less and more volume with the shape and atoms relaxed, at 0 K", "program": "dft", "known_error": "In our tests of r²SCAN on three strongly magnetic metals, the net moment's fall with pressure was within 12% of the measured one in two of them, but three times too small in YFe₂, and in 29 crystals whose d ln m/d ln V was 1 or more, another meta-GGA found no magnetic order in half, and typically differed by a factor of two in the rest."}, "notes": ["The values leave out spin–orbit coupling.", "The remaining notes are on the crystal's structure and ground state.", "r²SCAN puts the magnetic metals Cr, Fe and Co too low in energy beside many of their compounds, so one that has been made can seem unstable, most of all where that element is among its competing phases.", "r²SCAN can give a metal moments that are too large, or that the real one lacks, and can choose the wrong order."], "caution": "The crystal's structure or ground state is in some doubt; see the notes after the results.", "values": {"log_moment_slope_with_log_volume": 0.51, "hydrostatic_bulk_modulus_GPa": 221}, "structure": {"cell": {"a": 3.564, "c": 10.631}, "sites": [["Ta", "1a", 0, 0, 0], ["Fe", "2g", 0, 0, 0.3398], ["Ni", "1c", 0.5, 0.5, 0], ["Ni", "2e", 0, 0.5, 0.5], ["Ni", "2h", 0.5, 0.5, 0.3362], ["Ni", "4i", 0, 0.5, 0.1728]], "relaxed_in": "r²SCAN", "starting_structure": "a calculated one from the Alexandria database"}, "ground_state": {"method": "r²SCAN", "program": "dft", "energy_above_hull_meV_per_atom": 25, "magnetic_order": "antiferromagnetic", "kind_of_order_is_decided_in_this_method": false}, "notes_on_the_results": {"notes": ["With 2% less and more volume (steps of 0.02 in ln V), and the shape and atoms relaxed, in the same magnetic order, the pressure changes by +4.63 and −4.21 GPa, which is a bulk modulus of 221 GPa. Each 1% of volume changes a by 0.33% and c by 0.34%.", "The integral of the spin density's size, which is 1.03 μB per atom, changes by −1.02% when squeezed and by +1.02% when stretched, so d ln m/d ln V is 0.51.", "The remaining notes are on the crystal's structure and ground state.", "The magnetic order is undecided, since the lowest states are too close to rank with confidence."]}, "run_times": {"this_property": ["r²SCAN relaxation in a fixed cell, 7 runs (24 atoms, 392 k-points, spin-polarised): from 61 s to 3.1 min (both of those: 3 steps) on 16 vCPUs, summing to 13 min."]}}